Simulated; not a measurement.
{"formula": "LiAgZn2F6", "space_group": "C2/c", "property": "refractive index and optical absorption", "method": {"name": "r²SCAN by independent particles, moved to HSE06's gap, without excitons, local fields, phonons or spin–orbit coupling", "program": "dft", "known_error": "In our tests on 54 crystals with direct gaps over 1.2 eV, it missed the refractive index measured below the gap by 3% on average, while Abbe numbers were about a quarter too high, and absorption near the edge was often only half the measured."}, "notes": ["The onsets share the error of HSE06's gap. In our tests on 80 compounds of Cu or Ag, HSE06 missed the measured gap by 0.35 eV on average, and was usually too narrow.", "The remaining notes are on the crystal's structure and ground state.", "r²SCAN puts Cu's and Ag's filled d levels too high, so such a compound's gap is typically 1 to 2 eV too narrow, and can close."], "caution": "Some of these results are doubtful; see the notes after them.", "structure": {"cell": {"a": 9.433, "b": 11.078, "c": 6.079, "beta": 113.72}, "sites": [["Li", "4e", 0, 0.1817, 0.25], ["Ag", "4e", 0, 0.8938, 0.25], ["Zn", "8f", 0.1441, 0.4117, 0.6684], ["F", "8f", 0.0944, 0.2548, 0.5448], ["F", "8f", 0.1105, 0.4439, 0.9642], ["F", "8f", 0.1347, 0.077, 0.1895]], "relaxed_in": "r²SCAN", "starting_structure": "a calculated one from the Alexandria database"}, "values": {"refractive_index_at_long_wavelengths": 1.46, "electronic_permittivity": 2.13, "refractive_index_at_589_nm": 1.47, "birefringence_at_long_wavelengths": 0.007, "birefringence_at_589_nm": 0.008, "abbe_number": 58, "onset_of_direct_absorption_at_1_per_μm_eV": 4.76, "onset_above_band_gap_eV": 0.77, "onset_of_direct_absorption_at_10_per_μm_eV": 6.89, "direct_absorption_at_589_nm_per_μm": 0, "efficiency_of_an_ideal_solar_cell_0.5_μm_thick_by_direct_absorption_percent": 0.0}, "ground_state": {"method": "r²SCAN", "program": "dft", "energy_above_hull_meV_per_atom": 94, "magnetic_order": "none"}, "notes_on_the_results": {"notes": ["Every transition is moved up by 1.58 eV, which makes the least direct gap 4.01 eV, as in HSE06. That is also its band gap, to within 0.02 eV.", "The transition across r²SCAN's least direct gap, at Γ, is forbidden or nearly so: its Kane energy 2|p|²/m is under 0.01 eV. The first transition at that point whose mean Kane energy is 1 eV or more lies 2.32 eV higher.", "Direct absorption that is under 1 per μm, but can still matter in a thick piece, begins at the least direct gap of 4.01 eV.", "Some polarisation reaches 1 per μm at 4.69 eV, and at 5.07 eV all of them do, a spread of 0.38 eV. The first polarisation lies along c and the last perpendicular to the bc plane, 88° apart.", "Spin–orbit coupling, which is left out, narrows the least direct gap by 0.09 eV, and may move the onsets by as much."]}, "run_times": {"this_property": ["HSE06 single point with band energies (20 atoms, 36 k-points, bands at 5 k-points): 36 s on 16 vCPUs (Intel Xeon).", "r²SCAN single point with independent-particle optics (20 atoms, 60 k-points, 30-point k-mesh for the optics, 150 bands, k·p interpolation between the k-points): 2.5 min on 4 vCPUs (Intel Xeon).", "r²SCAN single point with independent-particle optics (20 atoms, 60 k-points, 1 k-point for the optics, 30 empty bands): 44 s on 4 vCPUs (Intel Xeon).", "Together these used 22 vCPU-minutes."]}}